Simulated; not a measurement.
{"formula": "ZnAs", "space_group": "Pbca", "property": "a U for most anions' p and metals' d shells, and the gap", "method": {"name": "ACBN0, starting from the crystal as relaxed in r²SCAN", "program": "Octopus 16.4; Quantum ESPRESSO 7.5", "run_in": "PBEsol+U by ACBN0", "as_run": ["Octopus calculated a U, less its J, for each shell below, from its own orbitals and occupations by ACBN0, self-consistently in PBEsol, without spin or spin–orbit coupling and with no atom moved."], "by_quantity": ["band gap: PBEsol with ACBN0's U's"], "in_general": "ACBN0 gives most anions' p shells and most metals' filled or filling d shells a U, from their Hartree–Fock energy, self-consistently in PBEsol without spin–orbit coupling. Its orbitals aren't orthogonalised, which can change gaps by 1 eV. A magnet starts from its ground state's order, and its orbitals' states aren't searched. On 67 crystals, four magnetic, our tests missed measured gaps by 0.5 eV on average, and by up to 2.4. Octopus calculates the U's and the bands, and Quantum ESPRESSO checks the gap with the same U's. Our own scripts read the gaps from them."}, "notes": ["Octopus calculated a U, less its J, for each shell below, from its own orbitals and occupations by ACBN0, self-consistently in PBEsol, without spin or spin–orbit coupling and with no atom moved.", "Hubbard U: Zn 3d 18.23 and As 4p 3.48 eV. No other shell gets one. A state counts towards a U by its share on that shell, so the U is smaller, often by half, where the shell's band mixes with another.", "The band edges were sought on the k-mesh, and at the ground state's own edges and nearest valleys."], "values": {"band_gap_by_ACBN0_in_eV": 0.8, "mean_U_of_the_most_electronegative_anion's_p_shell_by_ACBN0_in_eV": 3.5}, "structure": {"cell": {"a": 5.676, "b": 7.24, "c": 7.563}, "sites": [["Zn", "8c", 0.0361, 0.1149, 0.1333], ["As", "8c", 0.1367, 0.5738, 0.8991]], "relaxed_in": "r²SCAN", "starting_structure": "a measured one from the Crystallography Open Database"}, "notes_on_the_results": {"notes": ["Band gap: those U's give 0.80 eV (Quantum ESPRESSO, which checks it, gives 0.83 eV). It is indirect, and the least direct one is 1.23 eV. In plain PBEsol, on the same structure, the gap is 0.21 eV."]}, "run_times": {"this_calculation": ["Octopus, PBEsol ACBN0 self-consistent DFT+U ground state with a second run without U (16 atoms, 16 k-points, 34×44×46 real-space grid): 37 min on 16 vCPUs (AMD EPYC)."]}}